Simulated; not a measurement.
{"material": "amorphous Ge₃₃Se₆₇", "family": "selector and phase-change alloys", "design": {"base": "Se", "second": "Ge", "second_percent": 33, "third": null, "third_percent": 0, "fourth": null, "fourth_percent": 0}, "nominal_atomic_percent": {"Ge": 33.0, "Se": 67.0}, "method": "A learned potential (a NEP) cooled 6 melts of about 100 atoms (starting temperature 1200 K) at 0.7 K/ps, under 0.3 GPa, and another, PET-MAD, annealed them. r²SCAN+rVV10 then relaxed each glass's atoms and volume at 0 K. The melts were cooled under a load, which was chosen to bring six trial glasses near their measured densities. So fast a quench leaves more disorder than a real glass has, and the composition may really crystallise or unmix. VASP then calculated the cells in r²SCAN+rVV10 at one k-point, without spin. A cell counts as relaxed if no force is over 0.15 eV/Å. A learned potential proposes how the ions follow a strain or a field, and directions in which it slides are pinned. That can leave one cell's modulus a fifth too high. The moduli are Voigt's averages, an upper bound. Neighbours are counted within 0.4 Å of the sum of their covalent radii but not across four-membered rings, and their means are over the atoms. The mean bond length averages each kind of bond's median. The formation energy is from the elements' crystals and molecules, whose runs had their own cutoff and k-meshes, with no correction. The electrons' responses are plain r²SCAN's. The spectrum is of independent electrons on a finer mesh, with the empty bands raised by HSE06's shift. Tauc's line is fitted where α is 100,000 to 400,000 per cm. The index is at 1550 nm, from that spectrum alone. The index leaves out the defects' absorption, below the Tauc gap or under 0.25 eV in r²SCAN. A nearly gapless cell's index can be a fifth from the others'.", "check_against_measurements": {"summary": "Against measurements on chalcogenide films and glasses, this method's mean error, and its root-mean-square error in a change, were: density 3% low and 4% (32 cases, and 1 with no value); Young's modulus 14% low and 20% (32 cases); index 7% high and 11% (18 cases); dielectric constant κ 4% high and 24% (8 cases, and 2 with no value); Tauc gap 22% low and 29% (27 cases). Over amorphous materials of all sorts, they were 1% high and 2% for 50 bond lengths, and 1% high and 13% for 53 coordination numbers. Between like materials the Tauc gap did no better than predicting no change. There were too few cases to judge dielectric constant κ. No formation energy or thermal conductivity was compared.", "properties": {"density": {"bar": "met", "least_change_taken_as_resolved": "10%"}, "Young's modulus": {"bar": "missed, with an error in a change of 20%, against a bar of 13% and 44% for predicting no change", "least_change_taken_as_resolved": "22%"}, "refractive index": {"bar": "missed, with an error in a change of 11%, against a bar of 3.5% and 22% for predicting no change", "least_change_taken_as_resolved": "13%"}, "mean bond length": {"bar": "missed, with an error in a change of 2.7% among films, against a bar of 2% and 22% for predicting no change", "least_change_taken_as_resolved": "4%"}, "mean coordination number": {"bar": "missed, with an error in a change of 13% (15% among films), against a bar of 10% and 69% for predicting no change", "least_change_taken_as_resolved": "17%"}}, "failed": {"Tauc gap, between like materials": "an error in a change of 29%, against a bar of 9% and 24% for predicting no change"}}, "remarks": ["Tauc's line is fitted to the cells' mean r²SCAN spectrum of independent electrons, raised by that much, where α is 100,000 to 400,000 cm⁻¹."], "density_g_per_cm3": {"mean": 4.083, "standard_error": 0.047, "cells": 6}, "youngs_modulus_gpa": {"mean": 15.166, "standard_error": 0.822, "cells": 6}, "refractive_index": {"mean": 2.484, "standard_error": 0.049, "cells": 4}, "static_dielectric_constant": {"mean": 8.451, "standard_error": 0.545, "cells": 4}, "tauc_gap_ev": {"mean": 1.39, "standard_error": 0.052, "cells": 4}, "mean_coordination": {"mean": 2.657, "standard_error": 0.003, "cells": 6}, "mean_bond_length_angstrom": {"mean": 2.381, "standard_error": 0.001, "cells": 6}, "formation_energy_ev_per_atom": {"mean": -0.191, "standard_error": 0.005, "cells": 6}, "reuss_lower_bound_on_youngs_modulus_gpa": 12.136, "neighbours": {"Ge": {"Ge": {"number": 0.051, "median_distance_angstrom": 2.493}, "Se": {"number": 3.838, "median_distance_angstrom": 2.381}}, "Se": {"Ge": {"number": 1.891, "median_distance_angstrom": 2.381}, "Se": {"number": 0.159, "median_distance_angstrom": 2.355}}}, "spectrum": {"note": "Near and below the gap it includes the defect states that so fast a quench leaves.", "photon_energy_ev": [0.4, 0.9, 1.4, 1.9, 2.4, 2.9, 3.4, 3.9, 4.4], "epsilon_2": [0.0, 0.0, 0.167, 0.727, 1.969, 3.66, 4.685, 4.991, 5.237]}, "notes_on_the_results": {"remarks": ["HSE06's highest filled and lowest empty levels at Γ, which may be a defect's, lie 1.17, 1.80, 1.08, 2.02 eV apart in the cells. It puts the six levels on each side of the gap 0.54 eV further apart, on average, than r²SCAN does.", "The cells' own indices are 2.593, 2.458, 2.518, 2.360, and those cells' mean density is 4.096 g/cm³."]}, "run_times": ["melt and quench on a learned NEP in LAMMPS, and an anneal on PET-MAD-S 1.6, 6 runs (100 atoms): 841 to 911 s each on 4 vCPUs (AMD EPYC).", "r²SCAN+rVV10 relaxation in VASP, 6 runs (100 atoms): 719 to 3,227 s each on 16 vCPUs (AMD EPYC, Intel Xeon).", "r²SCAN response to a field in VASP, 4 runs (100 atoms): 1,392 to 2,460 s each on 16 vCPUs (AMD EPYC).", "r²SCAN+rVV10 force constants in VASP, 4 runs (100 atoms): 354 to 859 s each on 16 vCPUs (AMD EPYC, Intel Xeon).", "r²SCAN+rVV10 elastic constants in VASP, 6 runs (100 atoms): 725 to 1,510 s each on 16 vCPUs (AMD EPYC, Intel Xeon).", "HSE06 levels in VASP, 4 runs (100 atoms): 120 to 255 s each on 16 vCPUs (AMD EPYC).", "r²SCAN optical spectrum in VASP, 4 runs (100 atoms): 504 to 810 s each on 16 vCPUs (AMD EPYC, Intel Xeon)."]}